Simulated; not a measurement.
{"subject": "Segregation of In to the coincidence interface of Rh(111) with Al-terminated α-Al2O3(0001)", "series": ["Guests at the coincidence interface of Rh(111) with Al-terminated α-Al2O3(0001), in which the guest changes", "In at the interfaces of Rh (fcc), in which the other material or the faces that meet changes"], "method": "Plane-wave PAW r²SCAN, at a cutoff of 540 eV, with no spin–orbit coupling, zero-point energy or entropy. The periodic cell has 164 sites and one guest for every 0.75 nm² of the interface, 9.3 Å from its images. Its size is fixed, and its second interface, whose atoms are held, is 15.2 Å away across the Rh. The learned potential PET-MAD proposed forms at the interface from 19 starts. r²SCAN relaxed 5 of those forms, mostly the likeliest to be lowest. The perfect crystal, in a cell of 108 sites, was searched likewise. The starts had the guest both on sites and in holes, and an atom that it replaces goes to the perfect crystal. A guest beside a vacancy wasn't tried, and a large one may lie lower there. Nor was it tried on the sites of the Al2O3 or inside that, where it may lie lower. Relaxations ran to 0.015 eV/Å, looser than the program's default, on 6 k-points with a Gaussian smearing of 0.25 eV. Each energy is a single point on 33 k-points, at a smearing of 0.15 eV, with a search for lower electronic states, extrapolated to no smearing. In those the program solves a few k-points and interpolates to the rest, which isn't its default, and the search's trials take a coarser mesh. The other cells' meshes are about as dense. The other methods are such single points on r²SCAN's lowest structures, scaled to their own volume of Rh: PBEsol (510 eV, lengths × 0.9943) and RPBE (510 eV, lengths × 1.0142). Neighbours are an element's atoms up to 1.25 times as far as its nearest. A segregation energy is a form's energy less that of the guest's lowest form in the perfect crystal, so a negative one means that the interface binds it. Whether the guest would dissolve or precipitate isn't tested.", "known_errors": "In our tests on 6 cases at interfaces, twice the area moved the lowest segregation energy by 0.04 eV on average (8% of the mean size, and at most 0.11 eV), and the change in the work of separation by 0.07 eV on average (8% of the mean size, and at most 0.18 eV). Harder searches on other potentials found a form over 0.05 eV lower, in the bulk or at the interface, in none of 20 random cases, and on the faces in 4 of 20. None of those tests had a compound wire or SiO2. ", "lab_check": "Too few measurements could be compared to pass or fail our segregation energies at interfaces. Against the only one, a loosely measured enthalpy at Al's interface with Al₂O₃, r²SCAN bound the guest too weakly, by 57% of the measured size.", "clean_interface": {"method": "r²SCAN", "surface_cells_of_wire_and_partner": [3, 1], "angle_between_their_shortest_lattice_vectors_deg": 30.0, "wire_strain_percent": 0, "partner_principal_strains_percent": [-2.2, -2.2], "wire_thickness_A": 15.2, "partner_thickness_A": 9.7, "wire_atoms_in_a_full_layer": 12, "wire_atoms_added_at_the_interface": 0, "wires_outer_layers": [{"atoms": 12, "spacing_from_the_partners_first_layer_A": 1.94}], "pairs_across_the_interface": {"Rh-Al": {"shortest_A": 2.54, "within_3.16_A": {"pairs_per_nm2": 16.0, "mean_A": 2.54}}, "Rh-O": {"shortest_A": 2.33, "within_2.5_A": {"pairs_per_nm2": 16.0, "mean_A": 2.33}}}, "work_of_separation_J_m2": 1.43, "work_of_parting_one_layer_within_the_wire_J_m2": 4.7, "found_by": "learned potentials' searches over translations and the number of the wire's atoms, with the lowest forms relaxed in r²SCAN. The orientation and termination were chosen, and the interface was kept sharp.", "works_between_the_materials": "They're of this form in a slab with the oxide's far face bare, since a second interface raises them."}, "doubts": ["Some of these results are doubtful; see the notes after them."], "in_the_perfect_crystal": [{"form": "in place of Rh", "r²SCAN": {"site_without_the_guest": {"neighbours": "12 Rh at a mean 2.69 Å", "Voronoi_volume_A3": 13.7}, "guest_to_neighbours_A": {"Rh": [2.74, 2.74, 2.74, 2.74, 2.74, 2.74, 2.74, 2.74, 2.74, 2.74, 2.74, 2.74]}, "guest_Voronoi_volume_A3": 14.5, "largest_move_of_the_host_A": 0.05, "guest_Bader_charge_e": 0.82}}], "at_the_interface": [{"form": "in place of Rh, 3.1 Å from the plane (the roomiest site)", "such_places_per_nm2": 5.33, "r²SCAN": {"site_without_the_guest": {"neighbours": "12 Rh at a mean 2.70 Å", "Voronoi_volume_A3": 13.8}, "guest_to_neighbours_A": {"Rh": [2.73, 2.73, 2.73, 2.73, 2.73, 2.73, 2.73, 2.73, 2.73, 2.79, 2.79, 2.79]}, "guest_Voronoi_volume_A3": 14.6, "largest_move_of_the_host_A": 0.08, "guest_Bader_charge_e": 0.85, "segregation_energy_eV": -0.28}}, {"form": "in place of Rh, 3.1 Å from the plane", "such_places_per_nm2": 5.33, "r²SCAN": {"site_without_the_guest": {"neighbours": "12 Rh at a mean 2.68 Å", "Voronoi_volume_A3": 13.5}, "guest_to_neighbours_A": {"Rh": [2.71, 2.71, 2.71, 2.72, 2.72, 2.72, 2.72, 2.72, 2.72, 2.73, 2.73, 2.73]}, "guest_Voronoi_volume_A3": 14.2, "largest_move_of_the_host_A": 0.06, "guest_Bader_charge_e": 0.85, "segregation_energy_eV": -0.2}}, {"form": "in place of Rh, 3.2 Å from the plane", "such_places_per_nm2": 5.33, "r²SCAN": {"site_without_the_guest": {"neighbours": "12 Rh at a mean 2.68 Å", "Voronoi_volume_A3": 13.5}, "guest_to_neighbours_A": {"Rh": [2.71, 2.71, 2.71, 2.72, 2.72, 2.72, 2.72, 2.72, 2.72, 2.73, 2.73, 2.73]}, "guest_Voronoi_volume_A3": 14.2, "largest_move_of_the_host_A": 0.06, "guest_Bader_charge_e": 0.85, "segregation_energy_eV": -0.19}}, {"form": "in place of Rh, 1.0 Å from the plane (the tightest site)", "such_places_per_nm2": 15.99, "r²SCAN": {"site_without_the_guest": {"neighbours": "1 O at a mean 2.33 Å, 1 Al at a mean 2.54 Å and 9 Rh at a mean 2.69 Å", "Voronoi_volume_A3": 13.5}, "guest_to_neighbours_A": {"O": [2.35], "Rh": [2.67, 2.67, 2.68, 2.69, 2.75, 2.76, 2.8, 2.8, 2.8], "Al": [2.72]}, "guest_Voronoi_volume_A3": 14.5, "largest_move_of_the_host_A": 0.21, "guest_Bader_charge_e": 0.84, "segregation_energy_eV": -0.19}}], "lowest_form": {"segregation_energy_eV": {"r²SCAN": -0.28, "PBEsol": -0.23, "RPBE": -0.21}, "agreement": "The methods agree on the sign. In r²SCAN, PBEsol and RPBE the interface binds the guest. They span 0.07 eV, or 25% of the largest."}, "cohesion": {"method": "The cell is parted between its two materials by 13 Å of vacuum, with a dipole correction, and relaxed. The change in the work of separation is the guest's energy on the faces less that in its lowest form at the interface (Rice and Wang's measure), so a positive one strengthens it and a negative one embrittles it. This is ideal brittle parting, with no plasticity, and it matters only as far as the guest gathers there. r²SCAN relaxed 2 of the potential's forms on the faces. The two materials stay joined at the cell's second interface.", "lab_check": "This sort missed its lab check, of the sign of a guest's effect on adhesion. With the guest in the lowest form that counted on either face, r²SCAN (in some cases r²SCAN+rVV10) had the right sign in 12 of 13 cases where it lowers a measured adhesion, and in 6 of 11 where it raises one (3 of 11 before we found values on oxides' faces unsound, and stopped counting them). With the guest kept on the wire's face those were 9 of 13 and 9 of 11. Most of the measurements are loose, and a bare face can be far more reactive than a real one.", "doubts": ["Some of these results are doubtful; see the notes after them."], "with_the_guest_on_the_face_of_the_wire": {"form": "in place of Rh, 0.5 Å beyond the outermost plane of the face of Rh", "r²SCAN": {"site_without_the_guest": {"neighbours": "9 Rh at a mean 2.68 Å"}, "guest_off_that_site_A": 0.48, "guest_to_neighbours_A": {"Rh": [2.76, 2.76, 2.77, 2.77, 2.77, 2.77, 3.02, 3.03, 3.03]}, "largest_move_of_the_host_A": 0.05, "guest_Bader_charge_e": 0.61, "change_in_work_function_eV": -0.13, "segregation_energy_eV": -1.34}, "change_in_work_of_separation_eV_per_guest": {"r²SCAN": -1.06, "PBEsol": -1.21, "RPBE": -1.02}, "at_this_coverage": {"r²SCAN": {"J_m2": -0.23, "percent_of_the_clean_work": -15.8}}, "agreement": "The methods agree on the sign. In r²SCAN, PBEsol and RPBE it lowers the work of this parting, which may not be the easiest. They span 0.19 eV, or 16% of the largest."}, "with_the_guest_on_the_face_of_the_other_material": "No value is given. In this cell a guest there can trade electrons with the wire, through the second interface, which it couldn't once they were parted. ", "notes_on_the_results": {"doubts": ["In r²SCAN, on the faces, the cell without the guest is magnetic, which may be an artefact."]}}, "structure": {"about": "The lowest form at the interface, relaxed in r²SCAN, in Å, from the guest outwards. The interface is normal to z.", "cell": [[8.062, 4.655, 0.0], [-8.062, 4.655, 0.0], [0.0, 0.0, 24.9]], "atoms": "In 0.00 0.00 0.00; Rh 2.72 0.00 -0.09; Rh -1.37 -2.36 -0.09; Rh 1.36 2.36 -0.11; Rh -1.36 2.36 -0.09; Rh -2.73 0.00 -0.11; Rh 1.36 -2.36 -0.11; Rh 1.46 -0.85 2.15; Rh 0.00 1.69 2.15; Rh -1.47 -0.85 2.15; Rh -1.36 0.79 -2.31; Rh 0.00 -1.57 -2.31; Rh 1.36 0.79 -2.31; Rh 2.60 1.50 2.09; Rh -2.60 1.50 2.09; Rh 0.00 -3.01 2.09; Rh -2.68 -1.55 -2.27; Rh 0.00 3.09 -2.27; Rh 2.68 -1.55 -2.27; Al 0.00 0.00 4.03; Rh -4.04 -0.69 2.09; Rh 4.04 -0.69 2.09; Rh 4.03 2.33 -0.08; Rh 0.00 -4.65 -0.08; Rh -4.03 2.33 -0.08; Rh 4.03 0.78 -2.28; Rh -4.04 0.78 -2.28; O -1.46 -0.80 4.43; O 0.03 1.67 4.43; O 1.43 -0.86 4.43; Rh 1.34 -0.78 -4.48; Rh 0.00 1.55 -4.48; Rh -1.34 -0.78 -4.48; O 0.03 -2.98 4.43; O -2.60 1.46 4.43; O 2.57 1.52 4.43; Rh 5.37 0.00 -0.11; Rh -5.37 0.00 -0.10; Rh -2.70 1.56 -4.49; Rh 2.70 1.56 -4.49; Rh 0.00 -3.11 -4.49; O -4.00 -0.66 4.43; O 2.57 -3.13 4.43; O 1.43 3.79 4.43; Rh 5.44 1.50 2.09; Rh -5.45 1.50 2.09; Rh -5.37 -1.55 -2.28; Al -1.34 -2.33 5.40; Al -1.34 2.33 5.40; Al 2.69 0.00 5.40; Rh 5.37 -1.55 -2.28; O 4.07 -0.66 4.43; Rh 2.68 -3.10 -4.48; Rh 1.35 3.87 -4.48; Rh -4.03 -0.77 -4.48; Rh -2.68 -3.10 -4.48; Rh -1.35 3.87 -4.48; Rh 4.03 -0.77 -4.48; Al -4.03 2.33 4.02; Al 0.00 -4.65 4.02; Al 4.03 2.33 4.02; Al -2.69 0.00 5.66; Al 1.34 -2.33 5.66; Al 1.35 2.33 5.66; Rh 0.00 0.00 -6.69; O -1.34 0.87 6.59; O -0.09 -1.59 6.59; O 1.43 0.72 6.59; Rh 6.64 -0.81 2.09; Rh -6.64 -0.81 2.09; Rh -6.72 0.77 -2.28; Rh 6.72 0.77 -2.28; O 5.46 1.46 4.43; Rh -1.35 -2.33 -6.67; Rh -1.34 2.33 -6.67; Rh 2.69 0.00 -6.67; Rh 1.34 -2.33 -6.70; Rh 1.34 2.33 -6.70; Rh -2.69 0.00 -6.70; O -2.60 -1.60 6.59; O -0.09 3.06 6.59; O 2.69 -1.45 6.59; Al 0.00 0.00 7.52; Al -5.37 0.00 5.40; O -1.34 -3.78 6.59; O -2.60 3.05 6.59; O 3.94 0.73 6.59; O -4.12 0.73 6.59; Al 5.38 0.00 5.66; O 6.60 -0.80 4.43; Rh 4.03 2.33 -6.68; Rh -4.03 2.33 -6.68; Rh 0.00 -4.65 -6.68; Al -1.34 -2.33 8.00; Al -1.34 2.33 8.00; Al 2.69 0.00 8.00; Rh -5.37 0.00 -6.67; Rh 5.37 0.00 -6.69; O -5.37 -1.45 6.59; Al -4.03 -2.33 7.52; Al 4.03 -2.33 7.52; O -1.26 -0.70 8.79; O 0.02 1.44 8.79; O 1.24 -0.74 8.79; Rh -1.34 0.79 -8.86; Rh 1.35 0.77 -8.86; Rh -0.01 -1.56 -8.86; O -2.79 1.59 8.79; O 0.02 -3.21 8.79; O 2.77 1.62 8.79; O -6.64 0.72 6.59; Rh -2.68 -1.56 -8.86; Rh 2.69 -1.54 -8.86; Rh -0.01 3.10 -8.86; Al -5.37 0.00 8.00; O -4.01 -0.88 8.79; O 2.77 -3.03 8.79; O 1.24 3.92 8.79; O 4.05 -0.88 8.79; Rh -1.34 -3.87 -8.86; Rh -2.68 3.09 -8.86; Rh 4.02 0.77 -8.86; Rh -4.04 0.77 -8.86; Al 0.00 0.00 10.10; Al -2.69 0.00 9.85; Al 1.34 -2.33 9.85; Al 1.34 2.33 9.85; O 5.27 1.59 8.79; Rh -5.37 -1.54 -8.86; Al -8.06 0.00 7.52; O 0.08 -1.55 10.97; O -1.38 0.71 10.97; O 1.31 0.84 10.97; Al -4.03 2.33 10.10; Al -4.03 -2.33 10.10; Rh -1.34 -0.76 -11.02; Rh 1.34 -0.78 -11.02; Rh 0.01 1.55 -11.02; Rh -6.71 0.77 -8.86; O 6.80 -0.70 8.79; Al 5.38 0.00 9.85; O -2.72 -1.49 10.97; O 0.08 3.10 10.97; O 2.65 -1.62 10.97; Rh -2.70 1.54 -11.02; Rh 0.01 -3.11 -11.02; Rh 2.69 1.56 -11.02; O -3.95 0.77 10.97; O 1.31 -3.81 10.97; O 2.65 3.04 10.97; O 4.11 0.77 10.97; Rh -4.02 -0.78 -11.02; Rh 2.69 -3.09 -11.02; Rh 1.34 3.87 -11.02; Rh 4.04 -0.78 -11.02; Al -1.34 -2.33 11.56; Al -1.34 2.33 11.56; Al 2.69 0.00 11.56; O 5.34 -1.49 10.97; Rh 5.37 1.54 -11.02; Al -5.37 0.00 11.56; O 6.68 0.71 10.97; Al -8.06 0.00 10.10; Rh 6.72 -0.76 -11.02"}, "notes_on_the_results": {"doubts": ["Some forms at the interface were set aside, since their host stayed below the clean cell's energy without the guest. So that cell isn't its own lowest form.", "A form at the interface that relaxed about 0.4 eV lower isn't counted, since in it the host took a lower form of its own, whose gain isn't in that figure.", "In r²SCAN, at the interface, the cell without the guest is magnetic, which may be an artefact."]}, "run_times": ["relaxations with the learned potential PET-MAD, which propose the guest's sites, 3 runs (108 to 164 atoms): 192 to 321 s each on 16 vCPUs (AMD EPYC, Intel Xeon).", "r²SCAN relaxation, 11 runs (108 to 164 atoms): 141 to 1,161 s each on 8 vCPUs (AMD EPYC, AMD EPYC 9755, Intel Xeon).", "r²SCAN single point, with a search for lower electronic states, in the DFT code, 5 runs (108 to 164 atoms): 40 to 185 s each on one H100.", "r²SCAN single point, with a search for lower electronic states, in the DFT code (108 atoms): 498 s on 16 vCPUs (Intel Xeon).", "PBEsol stresses of the perfect crystal, for its lattice, in the DFT code (1 atoms): 6 s on 16 vCPUs (AMD EPYC).", "PBEsol single point, with a search for lower electronic states, in the DFT code (108 atoms): 288 s on 16 vCPUs (Intel Xeon).", "PBEsol single point, with a search for lower electronic states, in the DFT code, 2 runs (108 to 164 atoms): 31 to 33 s each on one H200.", "RPBE stresses of the perfect crystal, for its lattice, in the DFT code (1 atoms): 5 s on 16 vCPUs (AMD EPYC).", "RPBE single point, with a search for lower electronic states, in the DFT code (108 atoms): 243 s on 16 vCPUs (Intel Xeon).", "RPBE single point, with a search for lower electronic states, in the DFT code, 5 runs (108 to 164 atoms): 22 to 82 s each on one H100.", "r²SCAN single point, with a search for lower electronic states, in the DFT code, 4 runs (164 atoms): 1,093 to 1,639 s each on 32 vCPUs (AMD EPYC).", "PBEsol single point, with a search for lower electronic states, in the DFT code (164 atoms): 420 s on 32 vCPUs (Intel Xeon).", "RPBE single point, with a search for lower electronic states, in the DFT code (164 atoms): 530 s on 32 vCPUs (AMD EPYC).", "r²SCAN relaxation (164 atoms): 21 s on one H200.", "r²SCAN relaxation, 3 runs (164 atoms): 335 to 1,362 s each on 16 vCPUs (Intel Xeon, Intel Xeon 6975P-C).", "PBEsol single point, with a search for lower electronic states, in the DFT code, 3 runs (164 atoms): 34 to 54 s each on one H100."]}